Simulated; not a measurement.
{"formula": "NaBaUO4", "space_group": "I4mm", "property": "electric field gradients and quadrupole couplings", "method": {"name": "r²SCAN+U (U = 1 eV on uranium)", "program": "dft", "known_error": "In our tests on 74 crystals, none a known magnet or with a U, 83 quadrupole couplings lay typically 10% from the measured ones, but small ones can be far off, and in four salts with nearly degenerate d orbitals Fe's Mössbauer splittings were mostly 1.6 to 3 times too large."}, "notes": ["The gradients are for atoms at rest. Vzz is the tensor's principal value of largest size. A coupling is the size of eQVzz/h, for the isotope's tabulated quadrupole moment Q (Stone, IAEA, INDC(NDS)-0833, 2021). A site's number counts its element's sites in the structure's order.", "Spin–orbit coupling is left out, which can move the gradients at and beside U. In our tests it moved some heavy elements' by next to nothing, and Bi's in Bi₂Se₃ by over half.", "The gradients are those of the magnetic state, whose order, uneven filling of the orbitals or slight distortion can give a site a gradient or an asymmetry that the structure's symmetry forbids. Where it makes a site's atoms differ, the largest is given. An NQR line leaves out the hyperfine field of that order, which would split it.", "The remaining notes are on the crystal's structure and ground state.", "The ground state's moments on uranium are the spins alone, without the orbital moments that spin–orbit coupling brings. The real moments on uranium, and their order, may be quite different, or they may vanish.", "In our tests on UO₂, CeO₂ and CeF₃, the gap in r²SCAN+U was about 1 to 3 eV too narrow (against the measured gaps in Chen and Kaltsoyannis, J. Phys. Chem. C 126, 11426, 2022; Lukens et al., Chemical Science, 2023; and Itoh et al., Journal of Luminescence, 2009).", "With spin–orbit coupling a gap in r²SCAN+U is usually too narrow, so it needn't be nearer the real one than the gap without.", "r²SCAN+U can choose the wrong magnetic order, or give one to a crystal that really has none."], "caution": "The crystal's structure or ground state is in some doubt; see the notes after the results.", "values": {"sites": {"Na": {"Vzz_1e21_V_per_m2": -1.08, "asymmetry": 0.0, "Vzz_axis": "along c (towards a neighbouring O)", "isotope": "23Na", "quadrupole_coupling_size_MHz": 2.73, "highest_NQR_line_MHz": 1.36}, "Ba": {"Vzz_1e21_V_per_m2": -13.2, "asymmetry": 0.0, "isotope": "137Ba", "quadrupole_coupling_size_MHz": 75.1, "highest_NQR_line_MHz": 37.5}, "U": {"Vzz_1e21_V_per_m2": null}, "O1": {"Vzz_1e21_V_per_m2": -1.35, "asymmetry": 0.0, "isotope": "17O", "quadrupole_coupling_size_MHz": 0.833, "highest_NQR_line_MHz": 0.25}, "O2": {"Vzz_1e21_V_per_m2": -0.059, "asymmetry": 0.01, "isotope": "17O", "quadrupole_coupling_size_MHz": 0.036, "highest_NQR_line_MHz": 0.011}, "O3": {"Vzz_1e21_V_per_m2": 1.48, "asymmetry": 0.65, "isotope": "17O", "quadrupole_coupling_size_MHz": 0.917, "highest_NQR_line_MHz": 0.257}}}, "structure": {"cell": {"a": 4.375, "c": 12.947}, "sites": [["Na", "2a", 0, 0, 0], ["Ba", "2a", 0, 0, 0.3053], ["U", "2a", 0, 0, 0.6527], ["O", "2a", 0, 0, 0.4965], ["O", "2a", 0, 0, 0.8153], ["O", "4b", 0, 0.5, 0.1609]], "relaxed_in": "r²SCAN+U (U = 1 eV on uranium)", "starting_structure": "a calculated one from the Alexandria database"}, "ground_state": {"method": "r²SCAN+U", "program": "dft", "energy_above_hull_meV_per_atom": 77, "magnetic_order": "antiferromagnetic"}, "notes_on_the_results": {"notes": ["In 10²¹ V/m², Vzz comes out as −3.6 (asymmetry 0.00) at U. That isn't given as a value, since the f shell may be partly filled, and this calculation can't be relied on for which of its orbitals are filled.", "The remaining notes are on the crystal's structure and ground state.", "The electrons with a U may settle in several states, and this is the lowest that a search found in this cell."]}, "run_times": {"this_property": ["r²SCAN+U single point with electric field gradients (14 atoms, 144 k-points, spin-polarised): 39 s on 16 vCPUs (Intel Xeon)."]}}